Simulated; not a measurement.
{"film": "amorphous In–Ga oxide (In:Ga = 1:1)", "defect": "one added H", "method": "Plane-wave PAW DFT in VASP 6.6.1, with the potentials In_d, Ga_d_GW, Zn, O and H, at 450 eV, in a periodic amorphous cell of about 72 metal atoms, made self-consistent at the one k-point (¼, ¼, ¼). Each run begins with a rough one in PBEsol, which in a charged cell gives a BRMIX warning, as it starts from neutral atoms. Every run is a single point at a structure that r²SCAN relaxed in our DFT code, in a cell that a learned potential had quenched. A defect's structure is a minimum from a search about one site. It needn't be the lowest there, nor its charge the stable one. The cell has one defect for about 100 O, and a uniform background cancels any charge. Its O are matched to the perfect film's by the least movement, which also names any vacant site, and a distance from the defect is from the nearest of that site and its H. r²SCAN and LAK are meta-GGAs, and HSE06 is a screened hybrid. A shift is a core electron's binding energy, as XPS sees it, less its element's mean in the perfect cell. An initial-state shift has no hole, and is that of the depth of r²SCAN's 1s level, for the metals too. A shift with the hole comes from the cost in total energy of taking an electron from one atom's O 1s, In 3d, Ga 2p or Zn 2p shell and out of the cell, while the valence electrons relax, without spin, and the atoms and the other core electrons are held. That cost less the 1s level's depth is set against its mean over eight O, or two atoms of that metal, drawn at random from the perfect cell, and the difference is added to the initial-state shift. A defect's cell is aligned with the perfect one on the levels of the half of the atoms that lie furthest from the defect. The atoms described are any hydroxyl's O, the nearest metal to any H on metal and, where electrons are trapped, the nearby metal or pair of metals whose spheres gain most s electrons in r²SCAN. Beside an H, those must also match the metals that hold the electrons in our DFT code. If that leaves no O or no metal, the most changed one is added, which is that within 4 Å whose 1s level the defect moves most, up or down. In, Ga and Zn count as bonded to O within 2.65, 2.35 and 2.5 Å, and to H within 2.45, 2.2 and 2.25, and H to O within 1.3.", "film's_making": "The film is modelled by 8 cubic, periodic and stoichiometric cells of 180 atoms, with no surface and no hydrogen of their own. A learned potential cooled each from a melt, at 10 K/ps from 1,900 to 700 K, at no pressure. r²SCAN relaxed the cells to zero pressure, though a cube keeps a shear stress of about 1 GPa, and aged them: it put a vacancy (neutral, and +2) or a proton at each O, or a hydride beside each metal atom, relaxed, undid that and relaxed again, and kept any form that was over 0.04 eV lower with no O–O or metal–metal bond. A wider search can still find lower ones. A sputtered or ALD film isn't made so, and its structure may differ.", "known_errors": "An initial-state shift can have the wrong sign beside a defect: in our first 450 or so defects, r²SCAN's hole added 0.4 to 1.0 eV at a hydroxyl, and took 0.3 to 1.0 eV from a metal with trapped electrons, 0.2 ± 0.1 from a hydride's metal and 0.1 ± 0.2 from an O beside a vacancy. Beside a charged defect that was alone, with no free carriers, the shifts would be roughly 0.2 eV higher for each positive charge and lower for each negative one, which can be 100% of them, and that isn't added. The few drawn atoms leave the zero of the shifts with a hole unsure by about 0.04 eV, or 8% of a shift of 0.5 eV. In five defects' cells, a cutoff of 600 eV or four k-points moved r²SCAN's shifts by at most 0.01 eV, or 2% of their mean size. Between gases, such shifts were within about 5% of those of PySCF with all electrons, though each metal had only two or three gases. No larger cell was tried, and no second code has repeated a film.", "lab_check": "Against hydroxyls' measured O 1s shifts in eight crystalline hydroxides and oxyhydroxides, r²SCAN's were 14% (0.16 eV) off on average, mostly too small, which passes our bar of 25%. LAK's and HSE06's were 12% off. In amorphous InGaZnO₄, ZnGa₂O₄ and ZnAl₂O₄, seven separations of O 1s from a metal's line, less the same in that metal's own oxide, were 92% (0.23 eV) off in r²SCAN, which misses that bar, though the sources themselves scatter by 0.1 to 0.3 eV. The shifts of metal–metal bonds in GaSe and InSe had the right sign and were 33% too small, but are too few for a test. No shift at a vacancy or a hydride was checked.", "series": "XPS shifts: added H atoms in amorphous In–Ga oxide (In:Ga = 1:1)", "cell": {"name": "cell 3, site 88", "atoms_with_no_defect": "In36 Ga36 O108", "side_Å": 13.2, "film's_density_g/cm³": 6.02}, "charge": "−1", "hydrogen_is": "H on metal", "atoms_within_4_Å_of_the_defect_or_described_below,_by_their_numbers_in_this_cell,_xyz_in_Å": "H 180: 0.00 0.00 0.00; Ga 56: 1.54 -0.49 -0.29; In 8: -1.75 0.01 -0.42; O 163: 1.74 0.00 1.53; O 150: -1.66 1.60 1.11; O 105: 1.69 0.26 -1.96; O 73: 0.91 -2.11 -1.22; O 88: -1.56 -2.13 0.48; O 72: -1.54 1.69 -1.64; O 75: -1.39 -1.00 -2.42; Ga 36: 1.84 1.75 2.08; In 2: -0.53 -2.25 2.35; O 164: -1.84 -0.64 2.86; O 119: 3.03 -1.70 0.05; In 14: -0.91 -3.10 -1.41; In 6: 0.83 -1.27 -3.19; O 128: 1.31 -2.97 1.58; Ga 50: -2.21 1.15 2.78; O 109: 1.30 3.30 1.19; Ga 45: -1.57 0.93 -3.29; O 138: -3.78 -0.69 -0.61", "about_this_form": ["This form came from a search for H on metal, which usually isn't the lowest at this charge: in r²SCAN a hydroxyl beside a metal–metal bond is often lower.", "The film doesn't go back once this defect is undone, so its changes include a lasting rearrangement."], "atoms": [{"line": "O 1s of atom 163", "is": "the most changed O within 4 Å", "neighbours_(and_how_many_O_each_metal_has)": "Ga at 1.84 Å (4 O), Ga at 1.89 Å (4 O), In at 2.23 Å (5 O)", "from_the_defect_Å": 2.31, "in_the_perfect_film": "Ga at 1.87 Å (5 O), Ga at 1.87 Å (4 O), In at 2.29 Å (5 O)", "moved_from_there_Å": 0.71, "initial-state_shift_in_r²SCAN_eV": -0.21, "of_which_the_change_from_the_perfect_film_eV": -0.6, "shift_with_the_hole_eV": {"r²SCAN": -0.21, "LAK": -0.22, "HSE06": -0.23}}, {"line": "Ga 2p of atom 56", "is": "the nearest metal to an H on metal", "neighbours": "O at 1.84, 1.89, 1.95 and 1.97 Å; H at 1.64 Å; nearest metal Ga at 2.94 Å", "from_the_defect_Å": 1.64, "in_the_perfect_film": "O at 1.83, 1.87, 1.90, 2.06 and 2.08 Å; nearest metal Ga at 2.92 Å", "moved_from_there_Å": 0.56, "initial-state_shift_in_r²SCAN_eV": -0.01, "of_which_the_change_from_the_perfect_film_eV": -0.23, "shift_with_the_hole_eV": {"r²SCAN": -0.17, "LAK": -0.2, "HSE06": -0.18}}], "other_atoms_within_4_Å": {"columns": "the atom (and its neighbours), its distance from the defect in Å, its initial-state shift in r²SCAN, and the change in that from the perfect film, in eV", "rows": ["In 8 (5 O and 1 H, was 5 O) 1.80 -0.37 -0.32", "O 150 (InGa2) 2.56 -0.25 -0.30", "O 105 (In2Ga) 2.60 -0.40 -0.23", "O 73 (In2Ga2) 2.60 0.01 0.08", "O 88 (In4) 2.68 -0.20 -0.41", "O 72 (In2Ga) 2.81 -1.19 -0.38", "O 75 (In4Ga) 2.96 -0.42 -0.10", "Ga 36 (4 O) 3.28 0.07 -0.14", "In 2 (5 O) 3.30 0.09 0.04", "O 164 (In2Ga) 3.46 -0.53 -0.15", "O 119 (InGa3) 3.47 -0.11 -0.20", "In 14 (6 O) 3.53 -0.44 -0.13", "In 6 (6 O) 3.53 -0.12 -0.01", "O 128 (In3Ga) 3.61 -0.17 0.00", "Ga 50 (4 O) 3.73 -0.44 -0.11", "O 109 (InGa2) 3.74 0.06 0.04", "Ga 45 (5 O) 3.76 -0.53 -0.13", "O 138 (In4) 3.89 0.00 -0.03"]}, "initial-state_shifts_in_r²SCAN_of_the_cell's_108_O": {"mean_change_from_the_perfect_film_of_the_12_within_4_Å_eV": -0.19, "greatest_eV": {"here": 0.86, "at_the_same_sites_in_the_perfect_film": 0.81}, "number_over_+0.8_eV": {"here": 1, "at_the_same_sites_in_the_perfect_film": 1}}, "rough_addition_to_the_shifts_beside_the_defect_if_it_were_alone,_with_no_background_or_free_carriers,_as_a_point_charge_in_the_film's_calculated_static_permittivity_eV": -0.2, "mean_seconds_for_one_hole_on_16_vCPUs,_with_the_last_two_starting_from_r²SCAN's_orbitals": {"the start in PBEsol": 768, "r²SCAN": 644, "LAK": 730, "HSE06": 3900}, "run_times": ["r²SCAN ground state, with core levels and field gradients, in VASP, 2 runs (180 to 181 atoms): 501 to 868 s each on 16 vCPUs (AMD EPYC, Intel Xeon).", "single points with a core hole in r²SCAN, then LAK, then HSE06, in VASP, 2 runs (181 atoms): 5,453 to 6,631 s each on 16 vCPUs (AMD EPYC, Intel Xeon).", "LAK ground state, with core levels and field gradients, in VASP (181 atoms): 1,005 s on 16 vCPUs (AMD EPYC).", "HSE06 ground state, with core levels and field gradients, in VASP (181 atoms): 2,874 s on 16 vCPUs (Intel Xeon)."]}